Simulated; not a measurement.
{"series": "The residual resistivity of Ru (hcp) with P on sites of Ru", "what_changes": "their number", "about": "These values are gathered from the members' own records, and the series may have further members that aren't given here. A pair of members is compared in the methods that have both. The methods disagree on it if two put it in opposite orders, each by more than any stated margin, and it's otherwise too close to tell if one is within that margin. Signs are counted likewise. A percentage is null where the mean size is within the margin. Agreement between methods doesn't show that they're right.", "quantities": [{"quantity": "the residual resistivity, in µΩ·cm", "methods_and_checks": ["The Kubo–Greenwood formula on plane-wave DFT in VASP, with our own extrapolation from an added scattering rate η to none, in three random supercells of about 200 sites, with their atoms at rest after relaxations by a learned potential and then PBEsol. The cells' scatter leaves a value unsure by several per cent or more, in all the methods alike, so close members' order is unsure. We didn't calculate whether a crystal would hold so much disorder. We compared about 680 of our results with about 3 defects for each 100 sites, in PBEsol, with the dilute limit by another method and program, which they needn't match exactly. In hosts with ample carriers, about 530 defects with no spin gave a median of 0.99 times that limit, with four fifths between 0.78 and 1.22 times, and all between 0.3 and 2.5. Another 70 weak scatterers, whose limit is under 5 µΩ·cm, gave 0.8 to 2.3 times, and 34 that were run with spin 0.2 to 1.9. In semimetals and other hosts with few carriers, 46 gave 0.1 to 3.3 times. That leaves out the cases that we call unresolved and ten whose guests lay in another place, and no larger amount was compared. The functionals share these errors, so their spread is no bound on them. This method narrowly passed its lab check on crystals. r²SCAN (or PBEsol, for three with moments) was off by a factor of 1.32 on average, where our limit for passing is 1.35, against the measured residual resistivities of 21 crystals with 2 to 26% of vacancies or solutes. It gave 0.6 to 1.3 times the measured value, but 3.5 times for one nitride whose perfect crystal is unstable. It put in the right order all ten pairs that differ only in amount, and whose measured values differ by over 20%. None had interstitials or exchanged atoms, and none was of NiAl, TiN, Ru, Mo, Rh or Ir."], "members": [{"member": "3.1 for each 100 of all its sites", "r²SCAN": 25.6, "PBEsol": 25.7, "LDA": 25.3}, {"member": "6.2 for each 100 of all its sites", "r²SCAN": 52.5, "PBEsol": 52.3, "LDA": 51.8}, {"member": "12.0 for each 100 of all its sites", "r²SCAN": 82.7, "PBEsol": 81.8, "LDA": 80.9}], "agreement": {"margin": 2.0, "all methods": {"on_each_member's_sign": {"agree": 3, "disagree": 0}, "on_each_pair's_order": {"agree": 3, "disagree": 0}}, "PBEsol against r²SCAN": {"on_each_member's_sign": {"agree": 3, "disagree": 0}, "on_each_pair's_order": {"agree": 3, "disagree": 0}, "mean_difference": -0.333, "mean_absolute_difference_as_percent_of_the_mean_size": 0.7, "mean_absolute_difference_in_changes_between_members_as_percent_of_their_mean_size": 1.8}, "LDA against r²SCAN": {"on_each_member's_sign": {"agree": 3, "disagree": 0}, "on_each_pair's_order": {"agree": 3, "disagree": 0}, "mean_difference": -0.933, "mean_absolute_difference_as_percent_of_the_mean_size": 1.7, "mean_absolute_difference_in_changes_between_members_as_percent_of_their_mean_size": 2.6}}}]}